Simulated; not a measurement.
{"formula": "YMg2Bi2", "space_group": "P-3m1", "property": "optical response and colour of a metal", "method": {"name": "r²SCAN+rVV10", "program": "dft", "known_error": "In our tests on 21 metals, its reflectance near 633 nm missed the measured one by 4 percentage points in the median, but by 19 to 28 in copper, TiN and AuAl₂, and in an earlier test by 38 in VN."}, "notes": ["The spectrum is that of independent particles, without local fields or spin–orbit coupling. The free electrons' damping isn't calculated, but taken as 0.1 eV. The transitions between bands are smeared by 0.1 eV, and their lifetimes, which would smooth peaks and dips, are left out.", "A reflectance is a flat surface's at normal incidence, and the colour is that of its mirror reflection in daylight. They and ε are means over polarisations. The film is free-standing and has that mean ε, and the sunlight is AM1.5G. The sphere is far smaller than the wavelength, and a value for a range is a mean over photon energy.", "The lowest plasmon is taken as the first energy at which ε₁ rises through zero with an ε₂ under 2, or under 5 if that zero is sharp. The strongest peak of energy loss can lie far higher. Over 8 eV ε₁ often grazes zero, so the plasmon can be many eV wide, and another zero could have counted. Its energy hasn't been tested against measurement."], "structure": {"cell": {"a": 4.748, "c": 7.321}, "sites": [["Y", "1a", 0, 0, 0], ["Mg", "2d", "1/3", "2/3", 0.357], ["Bi", "2d", "1/3", "2/3", 0.7609]], "relaxed_in": "r²SCAN+rVV10", "starting_structure": "a calculated one from the Alexandria database"}, "values": {"unscreened_plasma_energy_of_free_electrons_eV": 3.64, "least_unscreened_plasma_energy_over_polarisations_eV": 0.94, "polarisation_of_plasmon_and_onset": "across c", "lowest_plasmon_eV": 12.39, "interband_onset_eV": null, "reflectance_percent": {"450 nm": 39, "550 nm": 40, "633 nm": 39, "650 nm": 39}, "permittivity_at_633_nm": {"ε1": 11, "ε2": 12}, "interband_ε2": {"0.5 eV": 4.4, "0.75 eV": 3.8, "1 eV": 13, "1.25 eV": 9.0, "1.5 eV": 6.2, "2 eV": 12, "3 eV": 13, "5 eV": 9.2}, "colour_CIELAB": {"L*": 69, "a*": 1, "b*": 1, "C*": 1}, "sunlight_absorbed_by_an_opaque_piece_percent": 57, "daylight_through_a_10_nm_film_percent": 34, "width_of_hyperbolic_range_eV": 0.56, "absorption_of_a_small_sphere_in_water_um2_per_um3": {"400 to 700 nm": 11, "700 to 1350 nm": 8.8}, "mean_interband_ε2_from_800_to_2500_nm": 7.3}, "ground_state": {"method": "r²SCAN+rVV10", "program": "dft", "energy_above_hull_meV_per_atom": 99, "magnetic_order": "none"}, "notes_on_the_results": {"notes": ["The free electrons' plasma energy is 3.64 eV (4.4 across c and 0.9 along c). The plasmon is given for light polarised across c, where the crystal conducts best. That polarisation's ε₁ first rises through zero at 1.32 eV, but with an ε₂ of 5.8 that is too damped to count as a plasmon. The lowest zero that is sharp, or has little loss, is the plasmon at 12.39 eV.", "Up to 8 eV, the mean ε₂ of the transitions between bands has local peaks of 12 at 1.0 eV and 16 at 3.6 eV. For light polarised across c, the ε₂ of the transitions between bands is already over 1 at 0.3 eV, the lowest energy that is looked at, so no onset is given. A clear window, in which it stays under 1 just above the plasmon, is looked for only where the plasmon lies under 5 eV.", "At 633 nm, depending on the polarisation, it reflects 39% across c and 41% along c, a contrast of 3 points by the unrounded values.", "Between 0.5 and 5 eV, a small sphere of it in water absorbs with its most prominent peak at 1.27 eV, where its cross-section for each volume is 14 μm² per μm³ and ε is −1.1 + 6.3i for the polarisation that absorbs most. By 5 eV that cross-section has risen further, to 55. The sphere's plasmon needs ε₁ near −3.5 and a small ε₂.", "From 0.3 eV, the lowest energy that is looked at, to 0.86 eV the crystal is hyperbolic: ε₁ is negative for one polarisation and positive for another, and in both larger in size than ε₂. The loss matters least at 0.56 eV, where ε is −47 + 16i across c and 20 + 2.1i along c. Its upper end is set by the negative ε₁, and just beyond it ε is −8.6 + 8.8i across c."]}, "run_times": {"this_property": ["r²SCAN+rVV10 single point with independent-particle optics (5 atoms, 450 k-points, 77 bands, k·p interpolation between the k-points): 27 s on 4 vCPUs (AMD EPYC)."]}}